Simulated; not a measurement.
{"subject": "A step of wet etching: the Ge–Ge bond of Ge(GeH₃)(OH)₂–GeH₃, attacked in water by H₂F₃⁻, with 3 further water molecules", "context": "The cluster is a free molecule that stands for one site of germanium, with no lattice to hold it. The etchant is met in concentrated HF. Clusters and etchants are crossed systematically, so this needn't be a workable etch, and one step's rate isn't a film's etch rate.", "cluster_smiles": "[OH][Ge:1]([OH])([GeH3])[GeH3:2]", "etchant_smiles": "[F-:3].F.F", "numbered_atoms": "1 is the centre, 2 leaves it, and 3 or an atom like it attacks. Protons on N, O, S and halogens are free to move, so the names are of the starting forms.", "total_charge": -1, "method": {"search": "A learned potential (OrbMol-v2), with a correction for the solvent that we fitted to DFT, searched at random for the complexes, intermediates and saddles, with protons passing directly or by way of the other molecules. It kept only paths on which the named etchant breaks the named bond, though a water may bind the centre too, and which leave the cluster's other bonds whole. So an attack by another of the molecules, on another bond or on a capping group may be faster. Most of that search ran on a quicker network that we taught to copy the potential, which then refined the lowest. All structures are closed shells, so no path by way of radicals, or of the solid's own electrons and holes, was searched.", "structures_and_vibrations": "B3LYP-D4 in PySCF, in a C-PCM continuum of water with SMD's radii (but at least 2 Å for metals), then converged the lowest candidates, followed each saddle downhill to both its ends by relaxations in short steps, and gave the vibrations, by differences of its forces. Its basis is def2-SVP on H to F, and def2-TZVP on heavier atoms without the main groups' f functions, with diffuse functions on N, chalcogens and halogens. Every structure, vibration and energy here is from DFT or beyond. ", "energies": "Final energies are single points by PySCF, in the def2-TZVPD basis with density fitting, in SMD's continuum of water at 25 °C, with SMD18's radii for Br and I and at least 2 Å for each metal. Elements past Kr have def2's scalar-relativistic core potentials, and there is no other relativity, no spin–orbit coupling and no counterpoise correction. The second continuum is C-PCM, with 1.2 times the van der Waals radii (1.32 Å for H, and at least 2.4 Å for metals) and no surface tensions. The values in a vacuum are on the same structures. There most ions with two or more negative charges don't bind their last electrons, which only the basis holds in. CCSD(T) is a composite estimate of its basis limit in a vacuum, with ωB97M-V's solvation energy added: Hartree–Fock in quadruple zeta, MP2's correlation extrapolated from triple and quadruple zeta (both by PySCF), and Psi4's DLPNO-CCSD(T) less its local MP2 in triple zeta, with its normal cut-offs, but for a tight one on pairs and looser ones on triples. The bases are jun-cc-pV(n+d)Z for H, B to F and Al to Cl, cc-pwCVnZ for the d block, and aug-cc-pwCVnZ less its highest diffuse shell for the heavier p block, with core potentials from Cu on. The d block's outer cores and the heavier p block's d shells are correlated, and other cores are frozen. On 14 small reactions of ours, the local approximation was 0.014 eV (0.6% of their mean size) from canonical CCSD(T) on average, and at most 0.04 eV (3%), and bound every complex a little too weakly.", "charges_and_bond_orders": "Charges, Wiberg's bond orders (both in intrinsic atomic orbitals) and frontier levels are ωB97M-V's in SMD. Atoms are numbered by their lines in that point's own structure, and angles are in degrees.", "free_energies": "A free energy adds to each method's energy the zero-point and thermal terms of a rigid rotor and harmonic oscillator, with Grimme's free-rotor entropy for soft modes, at 1 mol/L. Each state is the lowest arrangement that was found for it, with no symmetry number or entropy of conformers, so values are for one bond. Changes of conformer and of hydrogen bonds, the moves of protons away from an intermediate's centre or within the reactants' and products' complexes, and a metal's uptake of water are all taken to be fast.", "barriers_and_rates": "The barrier is the largest rise in free energy along the path, from the separate reactants, their complex, or any intermediate that is reached before that rise's top. B3LYP-D4, with estimated thermal terms, judges which minima off the path are so reached. But where such a minimum seemed deep enough to raise the barrier, and its way in lay within about 30 kJ/mol of that top, ωB97M-V at 25 °C settles it for all methods. Every method's barrier is along the path that is lowest by ωB97M-V, which needn't be its own lowest. Rates are Eyring's, with no tunnelling or recrossing. The continuum is that of pure water at 25 °C at every temperature, which is a rough stand-in for a hot or concentrated bath, and its own entropy is counted in the energy. Bringing molecules together costs a gas's entropy here, so a barrier from the separate reactants probably grows too fast with temperature, by roughly 15 kJ/mol in 100 K, and these rates give no reliable activation energy."}, "known_errors": "These calculations missed their check against measurements, in every method. On 31 measured rates of molecules in water, ωB97M-V's barriers are 13 kJ/mol (17%) off on average, which is over a hundredfold in rate. It orders 49 of 53 clearly different pairs of molecules' rates rightly, but its differences are about as far off as the measured ones are large. Against 19 etch rates of Si, Ge and their compounds, each taken as one site's barrier, it's 27 kJ/mol (30%) off, and orders only 16 of 21 clear pairs rightly, so it doesn't predict selectivities. Its 22 activation energies are 30 kJ/mol (51%) too low on average. No molecule tested an oxidation, fluoride's attack on Si, or any bond of Si or Ge but Si–O, and nothing tested HfO₂, ZrO₂, a low-k film or any III–V compound but AlN. For bonds of Ge, ωB97M-V rightly makes SiGe slower than Si in TMAH, but with a barrier 40 kJ/mol (46%) too high. That of Ge in H₂O₂ is 57 (83%) too high, which wrongly makes it slower than Si there, though it really etches far faster. In our own tests, three new searches in place of the one, with an earlier and less thorough way of following them up, moved 102 barriers by 4 kJ/mol (6%) on average, 13 of them by over 10, and by at most 26. Converging and vibrating the structures again in a triple-zeta basis on every atom moved 21 smaller cases' barriers by 1.2 kJ/mol (1.4%) on average, and by at most 4. The forces leave out the grid's response. Adding it, on a finer grid, moved 34 structures' free energies by 0.3 kJ/mol on average (0.4% of a typical barrier), and by at most 3.", "separate_reactants": {"about": "The zero of every level is the cluster alone at 1 mol/L, and the etchant together with its waters at 1 mol/L, each in the continuum.", "cluster": {"centre": "Ge2", "centre's_charge": 0.92, "centre's_neighbours": [{"atoms": "Ge2–Ge5", "group": "GeH₃, which leaves", "length_ang": 2.448, "bond_order": 0.93, "charge": 0.25}, {"atoms": "Ge2–O1", "group": "OH", "length_ang": 1.833, "bond_order": 0.74, "charge": -0.89, "hydrogen_bonds_accepted": 0, "angle_from_the_leaving_atom": 109}, {"atoms": "Ge2–O3", "group": "OH", "length_ang": 1.833, "bond_order": 0.74, "charge": -0.89, "hydrogen_bonds_accepted": 0, "angle_from_the_leaving_atom": 109}, {"atoms": "Ge2–Ge4", "group": "GeH₃", "length_ang": 2.439, "bond_order": 0.95, "charge": 0.28, "angle_from_the_leaving_atom": 123}], "highest_filled_eV": -9.224, "lowest_empty_eV": 0.907}, "etchant_with_its_waters": {"molecules": "HF₂⁻ + HF + 3 H₂O", "highest_filled_eV": -11.493}}, "mechanism": "associative: the centre takes a new group, and the bond breaks afterwards", "lowest_path_found": [{"point": "the reactants' complex", "molecules": "Ge₃H₈O₂ + 3 F⁻ + 2 H₃O⁺ + H₂O", "free_energy_at_25_C_kJ_per_mol": {"PBE0-D3(BJ)": 22.1, "r²SCAN-D4": 13.3, "LC-ωPBE-D3(BJ)": 29.9, "ωB97M-V in C-PCM": 36.2}, "energy_without_thermal_terms_by_ωB97M-V_kJ_per_mol": -35.7, "centre": "Ge2", "centre's_charge": 0.9, "centre's_neighbours": [{"atoms": "Ge2–Ge5", "group": "GeH₃, which leaves", "length_ang": 2.443, "bond_order": 0.95, "charge": 0.27}, {"atoms": "Ge2–O1", "group": "OH", "length_ang": 1.83, "bond_order": 0.74, "charge": -0.86, "hydrogen_bonds_accepted": 1, "angle_from_the_leaving_atom": 105}, {"atoms": "Ge2–O3", "group": "OH", "length_ang": 1.833, "bond_order": 0.73, "charge": -0.85, "hydrogen_bonds_accepted": 1, "angle_from_the_leaving_atom": 110}, {"atoms": "Ge2–Ge4", "group": "GeH₃", "length_ang": 2.442, "bond_order": 0.94, "charge": 0.27, "angle_from_the_leaving_atom": 123}]}, {"point": "saddle 1", "what": "Between the two ends of its descents, Ge2–F6 forms.", "unstable_mode_per_cm": "70i", "that_mode_mostly_changes": ["Ge2–F6"], "free_energy_at_25_C_kJ_per_mol": {"ωB97M-V": 52.6, "PBE0-D3(BJ)": 54.1, "r²SCAN-D4": 45.3, "LC-ωPBE-D3(BJ)": 56.0, "ωB97M-V in C-PCM": 49.3}, "energy_without_thermal_terms_by_ωB97M-V_kJ_per_mol": -16.7, "centre": "Ge2", "centre's_charge": 0.92, "centre's_neighbours": [{"atoms": "Ge2–Ge5", "group": "GeH₃, which leaves", "length_ang": 2.438, "bond_order": 0.94, "charge": 0.28}, {"atoms": "Ge2–O1", "group": "OH", "length_ang": 1.872, "bond_order": 0.65, "charge": -0.81, "hydrogen_bonds_accepted": 1, "angle_from_the_leaving_atom": 105}, {"atoms": "Ge2–O3", "group": "OH", "length_ang": 1.838, "bond_order": 0.7, "charge": -0.85, "hydrogen_bonds_accepted": 1, "angle_from_the_leaving_atom": 111}, {"atoms": "Ge2–Ge4", "group": "GeH₃", "length_ang": 2.447, "bond_order": 0.93, "charge": 0.25, "angle_from_the_leaving_atom": 122}, {"atoms": "Ge2–F6", "group": "F", "length_ang": 2.648, "bond_order": 0.1, "charge": -0.74, "hydrogen_bonds_accepted": 2, "angle_from_the_leaving_atom": 83}]}, {"point": "intermediate 1", "what": "an adduct", "molecules": "Ge₃H₈O₂F⁻ + 2 HF + 3 H₂O", "free_energy_at_25_C_kJ_per_mol": {"ωB97M-V": 40.9, "PBE0-D3(BJ)": 48.0, "r²SCAN-D4": 36.6, "LC-ωPBE-D3(BJ)": 48.0, "ωB97M-V in C-PCM": 40.0}, "energy_without_thermal_terms_by_ωB97M-V_kJ_per_mol": -22.5, "centre": "Ge2", "centre's_charge": 0.93, "centre's_neighbours": [{"atoms": "Ge2–Ge5", "group": "GeH₃, which leaves", "length_ang": 2.439, "bond_order": 0.94, "charge": 0.27}, {"atoms": "Ge2–O1", "group": "OH", "length_ang": 1.852, "bond_order": 0.68, "charge": -0.78, "hydrogen_bonds_accepted": 1, "angle_from_the_leaving_atom": 115}, {"atoms": "Ge2–O3", "group": "OH", "length_ang": 2.038, "bond_order": 0.43, "charge": -0.79, "hydrogen_bonds_accepted": 2, "angle_from_the_leaving_atom": 94}, {"atoms": "Ge2–Ge4", "group": "GeH₃", "length_ang": 2.441, "bond_order": 0.94, "charge": 0.26, "angle_from_the_leaving_atom": 132}, {"atoms": "Ge2–F6", "group": "F", "length_ang": 2.031, "bond_order": 0.34, "charge": -0.66, "hydrogen_bonds_accepted": 1, "angle_from_the_leaving_atom": 87}]}, {"point": "saddle 2", "what": "Between the two ends of its descents, Ge2–Ge5 breaks.", "unstable_mode_per_cm": "58i", "that_mode_mostly_changes": ["Ge2–Ge5"], "free_energy_at_25_C_kJ_per_mol": {"ωB97M-V": 116.7, "PBE0-D3(BJ)": 118.0, "r²SCAN-D4": 108.3, "LC-ωPBE-D3(BJ)": 138.8, "ωB97M-V in C-PCM": 111.2}, "energy_without_thermal_terms_by_ωB97M-V_kJ_per_mol": 53.6, "centre": "Ge2", "centre's_charge": 1.35, "centre's_neighbours": [{"atoms": "Ge2–Ge5", "group": "GeH₃, which leaves", "length_ang": 3.556, "bond_order": 0.11, "charge": -0.37}, {"atoms": "Ge2–O1", "group": "OH", "length_ang": 1.81, "bond_order": 0.72, "charge": -0.83, "hydrogen_bonds_accepted": 1, "angle_from_the_leaving_atom": 72}, {"atoms": "Ge2–O3", "group": "OH", "length_ang": 1.803, "bond_order": 0.75, "charge": -0.84, "hydrogen_bonds_accepted": 1, "angle_from_the_leaving_atom": 87}, {"atoms": "Ge2–Ge4", "group": "GeH₃", "length_ang": 2.435, "bond_order": 0.92, "charge": 0.31, "angle_from_the_leaving_atom": 78}, {"atoms": "Ge2–F6", "group": "F", "length_ang": 1.805, "bond_order": 0.58, "charge": -0.6, "hydrogen_bonds_accepted": 0, "angle_from_the_leaving_atom": 166}]}, {"point": "intermediate 2", "what": "an intermediate with the bond broken and a new group on the centre", "molecules": "Ge₂H₅O₂F + HF₂⁻ + GeH₃⁻ + H₃O⁺ + 2 H₂O", "free_energy_at_25_C_kJ_per_mol": {"ωB97M-V": 110.7, "PBE0-D3(BJ)": 110.4, "r²SCAN-D4": 100.0, "LC-ωPBE-D3(BJ)": 129.6, "ωB97M-V in C-PCM": 113.9}, "energy_without_thermal_terms_by_ωB97M-V_kJ_per_mol": 49.2, "centre": "Ge2", "centre's_charge": 1.38, "centre's_neighbours": [{"atoms": "Ge2–Ge5", "group": "GeH₃, which leaves", "length_ang": 4.078, "bond_order": 0, "charge": -0.38}, {"atoms": "Ge2–O1", "group": "OH", "length_ang": 1.807, "bond_order": 0.73, "charge": -0.83, "hydrogen_bonds_accepted": 1, "angle_from_the_leaving_atom": 52}, {"atoms": "Ge2–O3", "group": "OH", "length_ang": 1.792, "bond_order": 0.78, "charge": -0.85, "hydrogen_bonds_accepted": 1, "angle_from_the_leaving_atom": 101}, {"atoms": "Ge2–Ge4", "group": "GeH₃", "length_ang": 2.436, "bond_order": 0.92, "charge": 0.31, "angle_from_the_leaving_atom": 75}, {"atoms": "Ge2–F6", "group": "F", "length_ang": 1.789, "bond_order": 0.61, "charge": -0.59, "hydrogen_bonds_accepted": 0, "angle_from_the_leaving_atom": 148}]}, {"point": "saddle 3", "what": "Between the two ends of its descents, H13 moves from O3 to Ge5 and H21 moves from F8 to O3.", "unstable_mode_per_cm": "1236i", "that_mode_mostly_changes": ["O3–H13", "Ge5–H13"], "free_energy_at_25_C_kJ_per_mol": {"ωB97M-V": 118.8, "PBE0-D3(BJ)": 115.9, "r²SCAN-D4": 96.5, "LC-ωPBE-D3(BJ)": 133.1, "ωB97M-V in C-PCM": 117.7}, "energy_without_thermal_terms_by_ωB97M-V_kJ_per_mol": 70.9, "centre": "Ge2", "centre's_charge": 1.38, "centre's_neighbours": [{"atoms": "Ge2–Ge5", "group": "GeH₃, which leaves", "length_ang": 4.161, "bond_order": 0, "charge": -0.15}, {"atoms": "Ge2–O1", "group": "OH", "length_ang": 1.797, "bond_order": 0.77, "charge": -0.85, "hydrogen_bonds_accepted": 1, "angle_from_the_leaving_atom": 149}, {"atoms": "Ge2–O3", "group": "OH", "length_ang": 1.789, "bond_order": 0.77, "charge": -0.83, "hydrogen_bonds_accepted": 2, "angle_from_the_leaving_atom": 43}, {"atoms": "Ge2–Ge4", "group": "GeH₃", "length_ang": 2.437, "bond_order": 0.91, "charge": 0.29, "angle_from_the_leaving_atom": 78}, {"atoms": "Ge2–F6", "group": "F", "length_ang": 1.795, "bond_order": 0.59, "charge": -0.6, "hydrogen_bonds_accepted": 0, "angle_from_the_leaving_atom": 99}], "other_changing_bonds": [{"atoms": "O3–H13", "length_ang": 1.222, "bond_order": 0.4}, {"atoms": "O3–H21", "length_ang": 1.352, "bond_order": 0.31}, {"atoms": "Ge5–H13", "length_ang": 1.877, "bond_order": 0.52}, {"atoms": "F8–H21", "length_ang": 1.043, "bond_order": 0.51}]}, {"point": "the products' complex", "molecules": "Ge₂H₅O₂F + HF₂⁻ + GeH₄ + 3 H₂O", "free_energy_at_25_C_kJ_per_mol": {"ωB97M-V": -6.4, "PBE0-D3(BJ)": 12.6, "r²SCAN-D4": -3.7, "LC-ωPBE-D3(BJ)": 4.1, "ωB97M-V in C-PCM": 5.3}, "energy_without_thermal_terms_by_ωB97M-V_kJ_per_mol": -63.7, "centre": "Ge2", "centre's_charge": 1.38, "centre's_neighbours": [{"atoms": "Ge2–Ge5", "group": "GeH₄, which leaves", "length_ang": 4.355, "bond_order": 0, "charge": 0.39}, {"atoms": "Ge2–O1", "group": "OH", "length_ang": 1.781, "bond_order": 0.8, "charge": -0.9, "hydrogen_bonds_accepted": 0}, {"atoms": "Ge2–O3", "group": "OH", "length_ang": 1.792, "bond_order": 0.79, "charge": -0.86, "hydrogen_bonds_accepted": 1}, {"atoms": "Ge2–Ge4", "group": "GeH₃", "length_ang": 2.439, "bond_order": 0.92, "charge": 0.3}, {"atoms": "Ge2–F6", "group": "F", "length_ang": 1.814, "bond_order": 0.57, "charge": -0.58, "hydrogen_bonds_accepted": 1}]}], "barrier": {"at_25_C_kJ_per_mol": {"ωB97M-V": 118.8, "PBE0-D3(BJ)": 118.0, "r²SCAN-D4": 108.3, "LC-ωPBE-D3(BJ)": 138.8, "ωB97M-V in C-PCM": 117.7}, "range_over_the_methods_kJ_per_mol": 30.5, "that_range_as_percent_of_ωB97M-V's_barrier": 26, "by_ωB97M-V_it_runs": "from the separate reactants to saddle 3", "its_parts_by_ωB97M-V_kJ_per_mol": {"energy_in_a_vacuum": -11.7, "the_continuum": 82.6, "zero_point_energy": -8.3, "thermal_enthalpy": -0.6, "minus_T_times_entropy": 56.9}, "the_same_rise_by_the_structures'_B3LYP-D4_kJ_per_mol": 124.3}, "rates": [{"celsius": 25, "barrier_by_ωB97M-V_kJ_per_mol": 118.8, "log10_of_the_rate_per_second_with_1_mol_per_L_of_etchant": {"ωB97M-V": -8.0, "PBE0-D3(BJ)": -7.9, "r²SCAN-D4": -6.2, "LC-ωPBE-D3(BJ)": -11.5, "ωB97M-V in C-PCM": -7.8}, "log10_of_the_dilute_rate_constant_from_the_separate_reactants_by_ωB97M-V_L_per_mol_s": -8.0}, {"celsius": 80, "barrier_by_ωB97M-V_kJ_per_mol": 129.8, "log10_of_the_rate_per_second_with_1_mol_per_L_of_etchant": {"ωB97M-V": -6.3, "PBE0-D3(BJ)": -6.3, "r²SCAN-D4": -4.9, "LC-ωPBE-D3(BJ)": -9.4, "ωB97M-V in C-PCM": -6.2}}], "other_minima": [{"point": "intermediate 3", "what": "an adduct", "molecules": "Ge₃H₉O₂F + HF₂⁻ + 3 H₂O", "free_energy_at_25_C_kJ_per_mol": {"ωB97M-V": 15.3, "PBE0-D3(BJ)": 23.6, "r²SCAN-D4": 15.3, "LC-ωPBE-D3(BJ)": 24.3, "ωB97M-V in C-PCM": 15.0}, "energy_without_thermal_terms_by_ωB97M-V_kJ_per_mol": -53.5, "centre": "Ge2", "centre's_charge": 0.95, "centre's_neighbours": [{"atoms": "Ge2–Ge5", "group": "GeH₃, which leaves", "length_ang": 2.445, "bond_order": 0.93, "charge": 0.26}, {"atoms": "Ge2–O1", "group": "OH", "length_ang": 1.841, "bond_order": 0.7, "charge": -0.84, "hydrogen_bonds_accepted": 1, "angle_from_the_leaving_atom": 114}, {"atoms": "Ge2–O3", "group": "OH₂", "length_ang": 2.325, "bond_order": 0.24, "charge": -0.76, "hydrogen_bonds_accepted": 0, "angle_from_the_leaving_atom": 89}, {"atoms": "Ge2–Ge4", "group": "GeH₃", "length_ang": 2.442, "bond_order": 0.93, "charge": 0.27, "angle_from_the_leaving_atom": 128}, {"atoms": "Ge2–F6", "group": "F", "length_ang": 1.889, "bond_order": 0.48, "charge": -0.66, "hydrogen_bonds_accepted": 0, "angle_from_the_leaving_atom": 97}]}], "net_reaction": {"about": "That bond's reaction with the neutral reagent, between separate molecules in the continuum with no explicit water, each at 1 mol/L but for water, which is pure. Against eight measured equilibria, ωB97M-V's net reactions are 28 kJ/mol (109%) too favourable for the four in which HF replaces a borate's OH, and 6 (47%) off on average for the rest. Against the NBS tables (Wagman et al., J. Phys. Chem. Ref. Data 11, Suppl. 2, 1982), ωB97M-V in SMD hydrates a lone HF 14 kJ/mol (43%) too weakly, and a water 4 kJ/mol (16%) too strongly, which by itself makes the side with HF too high.", "smiles": "F + [OH][Ge]([OH])([GeH3])[GeH3] >> [GeH4] + [OH][Ge]([OH])([F])[GeH3]", "free_energy_at_25_C_kJ_per_mol": {"ωB97M-V": -57.6, "PBE0-D3(BJ)": -43.6, "r²SCAN-D4": -58.6, "LC-ωPBE-D3(BJ)": -52.6, "CCSD(T)": -48.6, "ωB97M-V in C-PCM": -55.9}, "energy_without_thermal_terms_by_ωB97M-V_kJ_per_mol": -48.8}, "other_saddles_or_held_points": {"about": "These are the structures' own B3LYP-D4 energies, with no thermal terms, above the reactants' complex. None is on the paths above.", "list": [{"between": ["the reactants' complex", "intermediate 3"], "is_a_saddle": true, "energy_kJ_per_mol": 34.7, "changing_bonds_ang": ["Ge–F 2.47", "F–H 1.73"]}, {"between": ["the reactants' complex", "an adduct"], "is_a_saddle": false, "energy_kJ_per_mol": 61.4, "changing_bonds_ang": ["Ge–O 3.46"]}, {"between": ["intermediate 3", "intermediate 2"], "is_a_saddle": true, "energy_kJ_per_mol": 127.6, "changing_bonds_ang": ["Ge–Ge 3.50", "O–H 1.49", "O–H 1.04"]}, {"between": ["the reactants' complex", "intermediate 2"], "is_a_saddle": true, "energy_kJ_per_mol": 132.7, "changing_bonds_ang": ["Ge–Ge 3.38", "Ge–F 1.83", "F–H 1.09", "O–H 1.27"]}, {"between": ["an intermediate with the bond broken and a new group on the centre", "a side reaction's product"], "is_a_saddle": true, "energy_kJ_per_mol": 136.5, "changing_bonds_ang": ["Ge–Ge 3.32", "F–H 1.14", "F–H 1.14"]}, {"between": ["the products' complex", "an intermediate with the bond broken and a new group on the centre"], "is_a_saddle": true, "energy_kJ_per_mol": 138.1, "changing_bonds_ang": ["Ge–O 2.29", "O–H 1.17", "Ge–H 1.93"]}, {"between": ["intermediate 2", "an intermediate with the bond broken and a new group on the centre"], "is_a_saddle": true, "energy_kJ_per_mol": 143.1, "changing_bonds_ang": ["O–H 1.15", "F–H 1.12", "F–H 1.17", "O–H 1.28"]}]}, "starts_in_the_search": 8219, "series": ["Ge–GeH₃, with OH or GeH₃ on the centre, in which what changes is the number of GeH₃ groups on the centre", "Ge(GeH₃)–GeH₃, with H or OH on the centre, in which what changes is the number of OH groups on the centre", "Ge(GeH₃)–GeH₃, with OH or F on the centre, in which what changes is the number of F groups on the centre", "M(OH)₂ with two M′H₃ groups, one of which leaves, in which what changes is the elements M and M′", "Ge(GeH₃)(OH)₂–GeH₃ with each etchant"], "structures_ang": {"the separate cluster": ["O -1.349 -1.132 1.211", "Ge -0.415 0.057 0.174", "O -1.645 1.314 -0.341", "Ge 1.050 1.229 1.732", "Ge 0.430 -1.097 -1.813", "H -1.805 -1.797 0.670", "H -2.152 1.022 -1.116", "H 0.211 1.858 2.860", "H 2.054 0.228 2.332", "H 1.812 2.332 0.977", "H 1.154 -0.086 -2.721", "H 1.410 -2.206 -1.389", "H -0.755 -1.722 -2.577"], "the reactants' complex": ["O -0.631 -0.652 1.321", "Ge 1.115 -0.300 0.902", "O 1.166 -0.191 -0.927", "Ge 2.470 -2.265 1.417", "Ge 1.550 1.898 1.876", "F -1.468 -2.767 0.005", "F 0.500 2.140 -1.851", "F -2.322 -0.270 -2.884", "O -1.850 1.830 -1.715", "O -0.619 -1.798 -1.984", "O -2.298 1.387 0.838", "H -0.960 -1.488 0.891", "H 0.944 0.723 -1.266", "H 2.016 -3.443 0.534", "H 2.295 -2.638 2.901", "H 3.953 -1.957 1.140", "H 1.762 1.748 3.394", "H 2.817 2.496 1.239", "H 0.348 2.824 1.615", "H -0.760 1.992 -1.788", "H -1.348 -1.174 -2.380", "H -2.072 0.944 -2.216", "H -2.052 1.677 -0.738", "H -1.039 -2.280 -1.073", "H 0.108 -1.187 -1.637", "H -1.692 0.620 1.044", "H -1.931 2.130 1.343"], "saddle 1": ["O -0.148 -2.471 0.065", "Ge -0.938 -0.781 -0.086", "O -0.478 -0.200 1.596", "Ge 0.295 0.276 -1.917", "Ge -3.331 -1.225 -0.227", "F -1.776 1.677 0.433", "F 2.550 -1.962 0.305", "F -0.809 -4.297 -1.386", "O 2.603 2.334 0.785", "O 0.158 3.281 0.073", "O 2.157 -0.131 1.755", "H -0.531 -3.528 -0.790", "H -0.892 0.694 1.590", "H 1.675 0.765 -1.451", "H -0.503 1.449 -2.512", "H 0.488 -0.799 -3.008", "H -3.587 -2.713 -0.531", "H -3.936 -0.363 -1.350", "H -3.988 -0.855 1.116", "H 2.416 -1.107 0.945", "H 0.833 -2.398 0.103", "H 1.704 2.681 0.535", "H 2.922 2.930 1.479", "H 0.184 3.461 -0.879", "H -0.620 2.645 0.197", "H 2.396 0.761 1.375", "H 1.154 -0.121 1.786"], "intermediate 1": ["O 0.535 -0.598 -0.905", "Ge -0.305 0.030 0.621", "O -1.932 -0.979 -0.079", "Ge -1.288 2.244 0.323", "Ge -0.067 -1.383 2.595", "F 1.460 0.879 1.160", "F -2.775 -0.282 -2.196", "F 1.482 -2.781 -0.947", "O 1.945 1.253 -2.290", "O 2.388 2.922 -0.174", "O -1.139 -3.638 -0.289", "H 1.092 -1.809 -0.923", "H -2.406 -0.583 -1.257", "H -0.961 2.753 -1.095", "H -2.818 2.170 0.487", "H -0.714 3.235 1.354", "H 0.232 -0.497 3.820", "H 1.115 -2.349 2.383", "H -1.347 -2.198 2.864", "H -2.655 -0.936 0.566", "H 1.100 0.078 -1.369", "H 2.802 0.924 -2.600", "H 2.162 1.940 -1.610", "H 1.735 3.636 -0.121", "H 2.028 2.199 0.406", "H -0.198 -3.519 -0.514", "H -1.470 -2.712 -0.209"], "saddle 2": ["O -0.279 0.121 1.757", "Ge 1.353 0.068 0.977", "O 1.220 0.427 -0.785", "Ge 3.036 -1.572 1.614", "Ge -0.310 -3.005 0.317", "F 1.872 1.689 1.581", "F 0.663 2.974 -1.397", "F -2.470 0.739 -2.427", "O -1.677 2.904 -1.055", "O -0.582 -0.711 -2.384", "O -1.983 2.220 1.492", "H -0.682 -0.755 1.576", "H 1.071 1.388 -0.970", "H 3.326 -2.418 0.371", "H 2.429 -2.403 2.749", "H 4.285 -0.801 2.077", "H 0.742 -4.158 -0.017", "H -1.382 -3.985 0.986", "H -1.006 -3.058 -1.136", "H -0.406 2.956 -1.249", "H -1.644 0.081 -2.400", "H -2.025 2.134 -1.567", "H -1.818 2.673 -0.089", "H 0.106 -0.312 -1.776", "H -0.807 -1.570 -1.967", "H -1.354 1.465 1.617", "H -1.678 2.909 2.103"], "intermediate 2": ["O -0.201 0.011 1.582", "Ge 1.532 0.006 1.066", "O 1.657 0.796 -0.537", "Ge 2.708 -2.124 1.198", "Ge -1.300 -2.823 0.287", "F 2.159 1.254 2.185", "F -0.643 3.958 0.583", "F 1.272 3.438 -0.575", "O -2.371 1.012 -1.640", "O -0.155 -0.366 -2.293", "O -1.842 1.799 0.729", "H -0.624 -0.867 1.306", "H 1.485 1.771 -0.528", "H 2.282 -2.920 -0.039", "H 2.255 -2.791 2.501", "H 4.209 -1.811 1.198", "H -0.788 -4.301 0.612", "H -2.794 -3.265 -0.073", "H -0.792 -2.860 -1.238", "H -2.475 1.746 -2.265", "H 0.383 3.702 -0.035", "H -1.560 0.513 -1.941", "H -2.070 1.512 -0.238", "H 0.525 0.039 -1.705", "H -0.321 -1.247 -1.906", "H -1.172 1.110 1.085", "H -1.360 2.709 0.682"], "saddle 3": ["O 0.131 -2.249 0.783", "Ge 0.937 -0.673 1.092", "O -0.232 0.628 0.715", "Ge 3.193 -0.310 0.244", "Ge 1.024 3.458 0.600", "F 0.910 -0.736 2.886", "F 0.041 -2.995 -1.832", "F -2.490 0.609 1.511", "O -0.987 0.736 -1.949", "O -2.653 -2.027 0.619", "O -1.976 -1.753 -1.992", "H -0.873 -2.446 -1.941", "H 0.256 1.748 0.704", "H 4.034 -1.540 0.605", "H 3.711 0.963 0.925", "H 3.064 -0.130 -1.273", "H 2.114 3.684 -0.520", "H 1.823 4.007 1.846", "H 0.103 4.709 0.315", "H 0.235 -2.552 -0.150", "H -1.499 0.621 1.187", "H -1.633 1.456 -2.018", "H -0.699 0.739 -1.004", "H -1.699 -2.183 0.809", "H -2.798 -1.120 0.957", "H -1.681 -0.800 -2.044", "H -2.357 -1.844 -1.074"], "the products' complex": ["O 0.130 0.238 1.581", "Ge 1.425 -0.097 0.405", "O 1.063 0.743 -1.136", "Ge 2.279 -2.361 0.099", "Ge -1.833 -2.983 0.542", "F 2.750 0.898 1.146", "F -1.841 3.405 -0.038", "F 0.307 3.248 -0.857", "O -1.374 -0.124 -2.173", "O 2.231 3.694 0.992", "O -2.243 0.717 0.352", "H -0.802 -2.458 -0.469", "H 0.781 1.691 -1.016", "H 1.894 -2.797 -1.319", "H 1.627 -3.243 1.168", "H 3.802 -2.283 0.275", "H -3.236 -2.493 0.143", "H -1.810 -4.523 0.535", "H -1.486 -2.473 1.949", "H -1.381 -1.094 -2.174", "H -0.851 3.344 -0.417", "H -0.458 0.115 -1.899", "H -2.049 0.378 -0.552", "H 1.522 3.599 0.317", "H 2.512 2.775 1.151", "H -0.753 0.393 1.143", "H -2.207 1.692 0.251"], "intermediate 3": ["O -2.217 1.215 0.014", "Ge -0.464 1.753 -0.150", "O -0.314 -0.301 -1.229", "Ge 0.138 2.621 -2.352", "Ge 1.010 0.874 1.592", "F -0.839 3.412 0.671", "F 0.816 -3.637 1.165", "F 2.726 -2.815 0.222", "O 2.354 -0.809 -1.459", "O -2.555 -0.640 1.986", "O -1.343 -2.365 0.191", "H -2.751 1.991 0.249", "H 0.648 -0.513 -1.348", "H 0.370 4.143 -2.282", "H 1.423 1.931 -2.846", "H -1.008 2.323 -3.339", "H 0.807 1.688 2.885", "H 2.470 1.029 1.125", "H 0.718 -0.610 1.860", "H -0.576 -2.830 0.597", "H 1.761 -3.232 0.702", "H 2.523 -1.549 -0.822", "H 2.762 -0.031 -1.047", "H -3.505 -0.793 2.100", "H -2.489 0.074 1.301", "H -0.689 -1.061 -0.705", "H -1.779 -1.868 0.921"]}, "run_times": ["search by a learned potential (OrbMol-v2) plus a model of solvation (27 atoms): 624 s on 32 vCPUs (AMD EPYC).", "convergence of saddles, with the descents to their ends, by B3LYP-D4 in C-PCM water, in PySCF, 13 runs (27 atoms): 90 to 1,940 s each on 16 vCPUs (AMD EPYC, Intel Xeon).", "relaxation of the lowest candidates by B3LYP-D4 in C-PCM water, in PySCF, 8 runs (27 atoms): 105 to 658 s each on 16 vCPUs (AMD EPYC, Intel Xeon).", "vibrations by B3LYP-D4 in C-PCM water, in PySCF, 8 runs (27 atoms): 663 to 1,070 s each on 32 vCPUs (AMD EPYC, Intel Xeon).", "def2-TZVPD single points in PySCF, in four functionals in SMD water, and in ωB97M-V also in C-PCM and a vacuum, 13 runs (27 atoms): 618 to 1,045 s each on 8 vCPUs (AMD EPYC, Intel Xeon).", "search by a learned potential (OrbMol-v2) plus a model of solvation, 3 runs (13 to 14 atoms): 85 to 416 s each on 16 vCPUs (AMD EPYC, Intel Xeon).", "relaxation of the lowest candidates by B3LYP-D4 in C-PCM water, in PySCF, 9 runs (2 to 14 atoms): 12 to 264 s each on 4 vCPUs (AMD EPYC).", "vibrations by B3LYP-D4 in C-PCM water, in PySCF (13 atoms): 180 s on 16 vCPUs (Intel Xeon).", "vibrations by B3LYP-D4 in C-PCM water, in PySCF, 5 runs (2 to 14 atoms): 7 to 282 s each on 4 vCPUs (AMD EPYC).", "def2-TZVPD single points in PySCF, in four functionals in SMD water, and in ωB97M-V also in C-PCM and a vacuum, 6 runs (2 to 14 atoms): 11 to 206 s each on 4 vCPUs (AMD EPYC).", "search by a learned potential (OrbMol-v2) plus a model of solvation, 3 runs (2 to 10 atoms): 11 to 206 s each on 4 vCPUs (AMD EPYC)."]}